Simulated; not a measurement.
{"title": "A matched pair for the selective deposition of Mo: MoF₆, with no inhibitor, on Rh(111) and on Si₃N₄", "precursor": "MoF₆ [molybdenum hexafluoride]", "co-reactant": "H₂ [hydrogen]", "series": ["Selective deposition: MoF₆ [molybdenum hexafluoride], with no inhibitor, on two surfaces. The first is each member in turn, and the second is amorphous Si₃N₄ with 4.3 NH₂ and 4.3 NH per nm²"], "method": "Plane-wave PAW DFT, on periodic slabs. Learned potentials quenched any glass and proposed the poses and paths, and r²SCAN+rVV10 refined the lowest, so it gives the structures, bond lengths and charges. The other functionals' energies are single points on those structures, with hybrids only where the slab has a gap. A lower pose or path may exist, and only a few sorts of first reaction were searched.", "known_errors": "Such calculations failed our test of whether they predict a measured selectivity. A kinetic rule, which we fixed beforehand, turned their energies into a call of growth on one surface, on the other, or with no selectivity. It was right for 22 of 50 published cases (44%), where always saying “no selectivity” is right for 25. Of the 25 selective cases it got 6 and had 3 backwards, and it called 9 of the other 25 selective. Where all the functionals agreed it was right for 19 of 38. On 24 further cases it got 11, as does that same guess. This tests the slabs, the energies and that rule together, and says nothing of any one energy's accuracy. The simpler comparisons of rates that are given here weren't tested themselves, and neither they nor the methods' agreement should be read as a forecast of whether or where a film grows. Each surface is one small, ideal patch, which is taken to stay as it is. A rate is that of the most reactive site that was found, however scarce, so a face with few such sites can seem as reactive as one with many. Steps, grain boundaries, dirt, later reactions, the precursor's decomposition in the gas and the growth of nuclei are left out, so a ratio of first steps' rates isn't a film's selectivity. This method's transition states missed our check against measurements: r²SCAN+rVV10 put 18 of 19, mostly of small molecules on silicon and metals, lower against the gas than experiments do, and was off by 0.38 eV on average (76% of their mean size, or 3.7 decades in a rate at 250 °C), and rev-vdW-DF2 by 0.30 eV (59%). A second check judged r²SCAN+rVV10's mean errors by pass marks that we fixed beforehand. Its measurements are mostly of small molecules, and its desorptions mostly of weakly bound ones, near 200 K. The 55 free-energy barriers to desorption from metals were 22% off, mostly too high, which passes, but is no better than guessing one value for all (rev-vdW-DF2 was 30% off, mostly too low, and misses). Without Au and Ag r²SCAN+rVV10's error is 32%, which would miss. The 31 on bare oxides and graphite were 18% off, which passes (rev-vdW-DF2 was 29% off, and misses). The 20 prefactors of desorption were 1.5 decades off, mostly too high, which only just passes, but is no better than guessing one value for all. The 16 free-energy barriers to a first reaction on metals were 26% off, mostly too low, which misses (rev-vdW-DF2 was 26% off, mostly too low, and misses). The 14 free-energy barriers to a layer's decomposition on metals were 51% off, mostly too high, which misses, and is no better than guessing one value for all (rev-vdW-DF2 was 50% off, and misses). The worst was four times too high, in a perfect layer that left its fragments no free site, and 3 more layers gave no value. The 10 chances that a precursor reacts at a collision were 4.2 decades off, too high in 8, which misses, and is no better than guessing one value for all (rev-vdW-DF2 was 4.0 decades off, too high in 8, and misses). About half of those references are our estimates from the dose that saturates a face, whereas the calculation is for its best site. The 12 chances that H₂ or CH₄ reacts at a collision with a metal were 1.6 decades off, too high in 12, which passes (rev-vdW-DF2 was 1.0 decades off, too high in 10, and passes). The 43 full layers' densities were 27% off, which misses. On metals the outcome was right for 42 of 43 molecules that react on heating, and 18 of 27 that leave whole, which misses. Another 5 of its slowest cases hadn't ended. No rate was checked for a precursor of Mo, Ru or Hf, on a native oxide, or for any precursor on a layer. The Si₃N₄ slab isn't in its lowest form. The values here count from the slab as it was prepared, unless they say otherwise.", "definitions": "Energies are electronic ones, in eV, with no zero-point term. A binding energy, a top and a reaction energy count from the surface and the molecule apart, and are negative where they lie lower. A reaction's top is its highest saddle, or what stands in for one, and its products may lie higher still. Its barrier is that top above the whole molecule's bound state, as it's given. No barrier was searched between that state and the gas or a path's start, so the desorption barrier is taken as the binding's size. A reaction's values are those of the site where its path was followed, and its product may lie lower at another. A table of the fastest reaction's rates takes each method's own fastest at each temperature. A star marks what is bound to the surface, and ·H a molecule or ligand that has taken up a hydrogen.", "rates": {"about": "Rates are by transition-state theory, from each named method's energies on r²SCAN+rVV10's structures, with a value for each temperature. The spread is the range of the methods' logarithms. rev-vdW-DF2 and optB88-vdW are close kin, so their agreement shows little. Gases are ideal, with their translation, rigid rotation, symmetry number and spin. Calculated vibrations are r²SCAN+rVV10's harmonic ones, of the whole molecule and of the surface's light atoms that it engages. A small imaginary one counts as real, and any under 50 cm⁻¹ is raised to that. Estimated vibrations come from a rule of ours, which turns a gas's rigid motions into soft vibrations and is fitted to calculated ones, so their prefactors are only typical ones. On 919 calculated states, most of them outside that fit, it misses the free energy's thermal part by 12% on average (about 13-fold in a rate at 280 °C), and by far more with bulky ligands, so it's shifted to match a like calculated state where there is one. Every site is taken to cover 0.2 nm², to match the calculated one, to ignore its neighbours and to trap each molecule that strikes it while it's empty. Desorption follows from that by detailed balance. “At once” marks a constant over kT/h, about 10¹³ s⁻¹, where this theory fails and no spread is given. A reaction's rate is how fast an unreacted site is converted for good, if that were its only reaction. A product can fall back until its by-product leaves, or until a further step uses it up, which is assumed to take a second. Only the time that a site spends unreacted is counted, so a rate can exceed that step's. A reaction with no barrier, whose product lies below the bound molecule, is taken straight from the gas, with no wait as that molecule, so its rate is an upper limit. An H atom that splits off an arriving molecule on a metal is assumed not to return. The rate includes the wait for a molecule, so it can't exceed the collisions, and methods that all reach that limit may still differ on the barrier. Tunnelling, other conformers and a weakly bound molecule's free gliding are left out, so the spread isn't the whole error. These are single steps on an ideal face, and not rates of growth.", "celsius": [250, 400, 550], "pressures_Pa": {"precursor": 10, "co-reactant": 100}}, "surfaces": {"Rh(111)": {"is": "bare Rh(111)", "note": "In r²SCAN+rVV10 this slab is slightly lower with weak magnetic moments, which are probably an artefact of the functional.", "work_function_eV": {"r²SCAN+rVV10": 5.22}}, "Si₃N₄": {"is": "amorphous Si₃N₄ with 4.3 NH₂ and 4.3 NH per nm²", "note": "This is one patch of 1.2 nm² of one glass, whose sites differ from each other and from other patches'. Its top has tetrahedra that share an edge, which may be unusually reactive.", "slab's_band_edges_from_the_vacuum_eV": {"r²SCAN+rVV10": {"highest_filled": -4.53, "lowest_empty": -0.76}, "HSE06-D3(BJ)": {"highest_filled": -5.15, "lowest_empty": -0.75}}}}, "precursor_on_the_clean_surfaces": {"Rh(111)": {"cell": "0.99 nm², 64 atoms before the gas, 3×3 k-points and 570 eV", "whole_molecule": {"held_by": "3 bonds between its F and the face's Rh", "shortest_distances_Å": {"its F to the face's Rh": 2.17}, "its_most_stretched_bond": "Mo–F, by 8%", "bader_charge_of_the_bound_molecule_e": -0.85, "binding_energy_eV": {"r²SCAN+rVV10": -1.58, "rev-vdW-DF2": -0.88, "optB88-vdW": -1.07, "spread": "0.70 eV (44%)"}, "vibrations": "calculated", "desorption": {"log10_prefactor_per_second_at_400_C": 15.2, "log10_rate_constant_per_second": {"r²SCAN+rVV10": [1.1, 4.3, 6.3], "rev-vdW-DF2": [7.9, 9.6, 10.6], "optB88-vdW": [6.1, 8.1, 9.4], "spread": [6.8, 5.3, 4.3]}}}, "fastest_reaction_by_r²SCAN+rVV10_at_400_C": {"equation": "MoF₆ → MoF₅* + F*", "doubts": ["Some of these results are doubtful; see the notes after them."], "sort": "scission of its Mo–F bond", "lengths_at_its_top_Å": {"Mo–F, parting": 2.61}, "bader_charge_of_the_gas's_atoms_at_its_end_e": -1.37, "barrier_eV": {"r²SCAN+rVV10": 0.32, "rev-vdW-DF2": 0.42, "optB88-vdW": 0.48, "spread": "0.16 eV (50%)"}, "reaction_energy_eV": {"r²SCAN+rVV10": -1.44, "rev-vdW-DF2": -0.59, "optB88-vdW": -0.72, "spread": "0.85 eV (59%)"}, "vibrations": "calculated", "log10_prefactor_per_second_at_400_C": 11.7, "notes_on_the_results": {"doubts": ["By r²SCAN+rVV10 at 400 °C its product mostly falls back, so its rate rests on the assumed further step, and would be higher if that is quicker, as when its parts move apart on the metal or one of them desorbs.", "Its reaction energy is that of a lower form of the product, to which no way was calculated."]}}}, "Si₃N₄": {"cell": "1.16 nm², 105 atoms before the gas, 1×1 k-points and 570 eV", "whole_molecule": {"held_by": "1 bond between its Mo and the face's N and 4 hydrogen bonds between its F and the face's H", "shortest_distances_Å": {"its Mo to the face's N": 2.32, "its F to the face's H": 2.12}, "bader_charge_of_the_bound_molecule_e": -0.38, "binding_energy_eV": {"r²SCAN+rVV10": -1.23, "rev-vdW-DF2": -0.95, "optB88-vdW": -1.14, "HSE06-D3(BJ)": -1.15, "spread": "0.28 eV (23%)"}, "vibrations": "calculated", "desorption": {"log10_prefactor_per_second_at_400_C": 17.3, "log10_rate_constant_per_second": {"r²SCAN+rVV10": [7.0, 9.3, 10.8], "rev-vdW-DF2": [9.7, 11.4, 12.5], "optB88-vdW": [7.9, 10.0, 11.3], "HSE06-D3(BJ)": [7.8, 9.9, 11.3], "spread": [2.7, 2.1, 1.7]}}}, "fastest_reaction_by_r²SCAN+rVV10_at_400_C": {"equation": "N–H* + MoF₆ → N–MoF₅* + HF", "doubts": ["Some of these results are doubtful; see the notes after them."], "sort": "exchange of its F with the face's N–H", "lengths_at_its_top_Å": {"N–H, parting": 1.43, "Mo–F, parting": 1.9, "Mo–N, forming": 2.2}, "barrier_eV": {"r²SCAN+rVV10": 0.59, "rev-vdW-DF2": 0.58, "optB88-vdW": 0.62, "HSE06-D3(BJ)": 0.6, "spread": "0.04 eV (7%)"}, "reaction_energy_with_the_by_product_in_the_gas_eV": {"r²SCAN+rVV10": -0.37, "rev-vdW-DF2": -0.33, "optB88-vdW": -0.47, "HSE06-D3(BJ)": -0.64, "spread": "0.31 eV (84%)"}, "desorption_barrier_of_the_by_product_eV": {"r²SCAN+rVV10": 0.44, "rev-vdW-DF2": 0.39, "optB88-vdW": 0.44, "HSE06-D3(BJ)": 0.35, "spread": "0.09 eV (20%)"}, "vibrations": "calculated", "log10_prefactor_per_second_at_400_C": 12.1, "notes_on_the_results": {"doubts": ["Another proposed path, which might be lower, came to nothing in DFT."]}}, "other_reactions": [{"equation": "MoF₆ → MoF₅* + F*, opening one of the face's Si–N bonds", "r²SCAN+rVV10": {"reaction_energy_eV": -1.85}, "notes_on_the_results": {"doubts": ["At 400 °C its product mostly falls back."]}}]}}, "co_reactant_on_the_clean_surface": {"Rh(111)": {"cell": "0.99 nm², 64 atoms before the gas, 3×3 k-points and 510 eV", "doubts": ["Some of these results are doubtful; see the notes after them."], "whole_molecule": {"held_by": "2 bonds between its H and the face's Rh", "shortest_distances_Å": {"its H to the face's Rh": 1.63}, "its_most_stretched_bond": "H–H, by 31%", "bader_charge_of_the_bound_molecule_e": 0.01, "binding_energy_eV": {"r²SCAN+rVV10": -0.64, "rev-vdW-DF2": -0.45, "optB88-vdW": -0.37, "spread": "0.27 eV (42%)"}, "vibrations": "calculated", "desorption": {"log10_prefactor_per_second_at_400_C": 14.0, "log10_rate_constant_per_second": {"r²SCAN+rVV10": [8.4, 9.6, 10.4], "rev-vdW-DF2": [10.2, 11.0, 11.6], "optB88-vdW": [11.0, 11.7, 12.1], "spread": [2.6, 2.1, 1.7]}}}, "fastest_reaction_by_r²SCAN+rVV10_at_400_C": {"equation": "H₂ → H* + H*", "doubts": ["Some of these results are doubtful; see the notes after them."], "sort": "scission of its H–H bond", "bader_charge_of_the_gas's_atoms_at_its_end_e": -0.37, "reaction_energy_eV": {"r²SCAN+rVV10": -1.24, "rev-vdW-DF2": -1.01, "optB88-vdW": -0.87, "spread": "0.37 eV (30%)"}, "vibrations": "calculated", "notes_on_the_results": {"doubts": ["No barrier was found on the path to its product. By r²SCAN+rVV10 at 400 °C its H could return within a second, so its rate holds only if that H is carried off."]}}, "log10_rate_of_the_fastest_reaction_per_site_per_second": {"r²SCAN+rVV10": [6.2, 6.2, 6.1], "rev-vdW-DF2": [6.2, 6.2, 6.1], "optB88-vdW": [6.2, 6.2, 6.1], "spread": [0.0, 0.0, 0.0]}, "notes_on_the_results": {"doubts": ["The bound molecule has a bond far longer than in the gas (H–H, by 31%), so it's only loosely called whole."]}}}, "co_reactant_on_what_the_precursor_leaves_at_250_C": {"Si₃N₄": {"the_fragment": "It's the product of N–H* + MoF₆ → N–MoF₅* + HF. The fragment is taken as given. By r²SCAN+rVV10 at 250 °C and 10 Pa it forms at 10^4.0 s⁻¹ for each site. That first reaction has doubts of its own. An atom that is called the face's may be the fragment's.", "cell": "1.16 nm², 110 atoms before the gas, 1×1 k-points and 570 eV", "whole_molecule": {"held_by": "no bond or hydrogen bond, going by distances", "shortest_distances_Å": {"its H to the face's Si": 3.14}, "bader_charge_of_the_bound_molecule_e": 0.0, "binding_energy_eV": {"r²SCAN+rVV10": -0.08, "rev-vdW-DF2": -0.09, "optB88-vdW": -0.11, "HSE06-D3(BJ)": -0.1, "spread": "0.03 eV"}, "vibrations": "calculated", "desorption": {"log10_prefactor_per_second_at_400_C": 12.4, "log10_rate_constant_per_second": {"r²SCAN+rVV10": [12.7, 12.6, 12.6], "rev-vdW-DF2": [12.6, 12.6, 12.5], "optB88-vdW": [12.4, 12.4, 12.4], "HSE06-D3(BJ)": [12.5, 12.5, 12.4], "spread": [0.3, 0.2, 0.2]}}}, "fastest_reaction_by_r²SCAN+rVV10_at_400_C": {"equation": "MoF₅* + H₂ → MoHF₄* + HF", "doubts": ["Some of these results are doubtful; see the notes after them."], "sort": "transfer of its hydrogen to the fragment's F", "lengths_at_its_top_Å": {"H–H, parting": 2.05, "Mo–F, parting": 3.18, "Mo–H, forming": 1.65}, "barrier_eV": {"r²SCAN+rVV10": 0.89, "rev-vdW-DF2": 0.95, "optB88-vdW": 1.01, "HSE06-D3(BJ)": 0.98, "spread": "0.12 eV (13%)"}, "top_eV": {"r²SCAN+rVV10": 0.81, "rev-vdW-DF2": 0.86, "optB88-vdW": 0.9, "HSE06-D3(BJ)": 0.88, "spread": "0.09 eV (11%)"}, "reaction_energy_with_the_by_product_in_the_gas_eV": {"r²SCAN+rVV10": 1.25, "rev-vdW-DF2": 1.23, "optB88-vdW": 1.31, "HSE06-D3(BJ)": 0.86, "spread": "0.45 eV (36%)"}, "the_same_with_the_product_settled_to_a_lower_form_which_the_rates_do_not_use_eV": {"r²SCAN+rVV10": 1.02, "rev-vdW-DF2": 0.99, "optB88-vdW": 1.09, "HSE06-D3(BJ)": 0.54, "spread": "0.55 eV (54%)"}, "desorption_barrier_of_the_by_product_eV": {"r²SCAN+rVV10": 0.64, "rev-vdW-DF2": 0.59, "optB88-vdW": 0.63, "HSE06-D3(BJ)": 0.6, "spread": "0.05 eV (8%)"}, "vibrations": "calculated", "log10_prefactor_per_second_at_400_C": 9.0, "notes_on_the_results": {"doubts": ["Its saddle is very loose, or another motion's."]}}, "log10_rate_of_the_fastest_reaction_per_site_per_second": {"r²SCAN+rVV10": [-6.8, -4.6, -3.3], "rev-vdW-DF2": [-7.2, -5.0, -3.6], "optB88-vdW": [-7.6, -5.2, -3.8], "HSE06-D3(BJ)": [-7.3, -5.1, -3.7], "spread": [0.8, 0.6, 0.5]}}}, "comparison": {"about": "These are calculated steps on ideal slabs, and no forecast of whether or where a film grows, even where the methods agree. A rule that we built on such steps called 22 of 50 published cases of selective deposition rightly (44%), where always saying “no selectivity” gets 25. What follows comes from the same states as the rates above. The precursor's uptake is how often an empty site gains it for at least a second. Where the bound molecule stays that long, every collision is assumed to count, less any that a calculated saddle before that state turns back. Otherwise it's the collisions times the chance of its likeliest reaction that leaves its central atom there. It has a range where a product can fall back or carry that atom off, or where the whole molecule, if it ignored its neighbours, would fill most sites but leaves within a second, as the further step that uses that state up takes a second or no time. Where r²SCAN+rVV10 has a by-product leave within that second, its calculated exit is the further step, and gives no range.", "log10_of_the_precursor's_uptake_on_Rh(111)_over_that_on_Si₃N₄": {"r²SCAN+rVV10": ["-2.9 to 0.2", "-5.0 to 1.0", "-6.0 to 1.7"], "rev-vdW-DF2": ["-9.0 to 1.8", "-9.4 to 1.9", "-9.6 to 1.9"], "optB88-vdW": ["-9.5 to 0.5", "-9.6 to 1.6", "-10.8 to 1.8"], "spread": [6.6, 4.6, 4.8]}, "at_400_C": "By r²SCAN+rVV10, on Rh(111) the precursor is taken up by reacting (MoF₆ → MoF₅* + F*), at about 10^-2 s⁻¹, or at about 10^4 s⁻¹ if that product, which can fall back, is used up at once. On Si₃N₄ the precursor is taken up by reacting (N–H* + MoF₆ → N–MoF₅* + HF), at about 10^3 s⁻¹. Its calculated uptake is left undecided between the two by all 3 methods."}, "run_times": {"about": "Measured hours of all the calculations that this pair draws on, most of which other records share. A card is a GPU.", "programs": ["dft", "dft", "PET-MAD-S 1.6.0", "simple-dftd3 1.7"], "r²SCAN+rVV10": {"core_hours": 487.66}, "rev-vdW-DF2": {"core_hours": 31.3}, "optB88-vdW": {"core_hours": 24.92}, "HSE06-D3(BJ)": {"core_hours": 2.89, "card_hours": 0.09}, "searches, and other runs": {"core_hours": 147.22, "card_hours": 0.09}}}